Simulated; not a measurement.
{"formula": "BaCa2Si3O9", "space_group": "P-1", "property": "doping limits", "method": {"name": "r²SCAN supercells of the charged native defects, at one k-point, corrected for their size, and set against HSE06's band edges", "program": "VASP 6.6.1, with our DFT code for the band edges and the permittivity, and pydefect 0.10.1 for the correction", "known_error": "Where two crystals' limits differed by 0.75 eV or more, the one with the lower value had reached the higher measured carrier density in 26 of 26 p-type pairs, mostly against three oxides, and 36 of 47 n-type ones, and in wide gaps the limits can be too hopeful by 0.7 eV or more."}, "notes": ["A limit is the Fermi level at which the first of these native defects costs nothing, and says nothing of whether a dopant dissolves or is shallow.", "The remaining notes are on the crystal's structure and ground state.", "The gap in r²SCAN is typically 20 to 30% too narrow, by our tests."], "caution": "Some of these results are doubtful; see the notes after them.", "values": {"host_band_gap_eV": 6.51, "p_type_limit_above_valence_band_eV": null, "n_type_limit_below_conduction_band_eV": 1.02, "growth_for_these_limits": "the best for each doping", "are_only_lower_bounds": true}, "structure": {"cell": {"a": 6.693, "b": 6.759, "c": 9.622, "alpha": 88.28, "beta": 69.79, "gamma": 77.73}, "sites": [["Ba", "2i", 0.1691, 0.4515, 0.1514], ["Ca", "2i", 0.2261, 0.9379, 0.8277], ["Ca", "2i", 0.2749, 0.2208, 0.4891], ["Si", "2i", 0.2306, 0.7351, 0.4809], ["Si", "2i", 0.2917, 0.9413, 0.1951], ["Si", "2i", 0.3766, 0.4036, 0.7764], ["O", "2i", 0.0385, 0.6407, 0.5866], ["O", "2i", 0.138, 0.8618, 0.3548], ["O", "2i", 0.1534, 0.0087, 0.0892], ["O", "2i", 0.2275, 0.601, 0.8755], ["O", "2i", 0.2337, 0.2669, 0.7366], ["O", "2i", 0.337, 0.8729, 0.5557], ["O", "2i", 0.4001, 0.1134, 0.2328], ["O", "2i", 0.4252, 0.5454, 0.3722], ["O", "2i", 0.4826, 0.7298, 0.1242]], "relaxed_in": "r²SCAN", "starting_structure": "a measured one from the Crystallography Open Database"}, "ground_state": {"method": "r²SCAN", "program": "our DFT code", "energy_above_hull_meV_per_atom": 0, "magnetic_order": "none"}, "notes_on_the_results": {"notes": ["The limits are from vacancies of Ba, Ca, Si and O; the vacancy of a whole Si₃O₉ ion; interstitial Ba, Ca, Si and O; the antisites O on Ba, O on Ca, O on Si, Ba on O, Ca on O, Si on O and Si on Ca. Of the sites of O, only three were calculated. Net charges are in brackets, with any spin. With its electrons paired, each is taken at its usual charges, or, if it has none, at growing charges of both signs, up to one that is too great for it, and beyond 4 only as far as its ions' full charges lead. Unpaired electrons are tried where one of those states has a level for them. A listed state needn't be the defect's stable one anywhere in the gap, and at a high charge may include carriers that the host traps beside it. No molecular ion was calculated as an interstitial. The supercell has 90 atoms, and its images lie 10.5 Å apart. There, at one mean-value k-point, away from Γ, VASP relaxed 163 defect structures with PBEsol, and then, with r²SCAN, each defect's best at each charge that it held. A relaxation stops, often at its first step in the second functional, once it is predicted to gain under 4 meV more in the first or 8 meV in the second, and that gain is counted. One that runs out of steps may have up to 50 meV left. The size correction (after Kumagai and Oba) uses a static permittivity of 8.8 to 12.1 by axis.", "Aligned by the mean electrostatic potential, HSE06's valence-band top lies 0.81 eV below r²SCAN's, and its conduction-band bottom 0.24 eV above r²SCAN's, whose gap is 5.47 eV with the supercell's settings. The chemical potentials are bounded by the crystal's competing phases, calculated in our DFT code with r²SCAN at 0 K, and by O₂ at 1000 K and 1 bar, with free energies from CODATA and the NIST-JANAF tables. Any lower form of its own formula is ignored.", "p-type limit: not settled, since a calculation gave no energy for Si on Ca (2+) and the whole cell rearranged around one form of Si on O (6+), which might pin first. The structures that did settle put it at 0.42 eV or more, counted from the valence-band top into the gap. With the Fermi level at that value, the Si₃O₉ vacancy (6+) costs nothing. This is with chemical potentials, counted from the elements at 0 K, of −6.17 eV for Ba, −6.22 eV for Ca, −6.87 eV for Si and −1.10 eV for O, in equilibrium with O₂ gas at 1000 K and 1 bar, solid CaSiO₃ from the Materials Project and solid BaSi₂O₅ from the Materials Project.", "In that growth, with the Fermi level at the valence-band top, the formation energies, in the order in which the donors would pin it, are −2.54 eV for the Si₃O₉ vacancy (6+), −1.52 eV for interstitial Si (4+), −1.51 eV for Ca on O (4+), −0.33 eV for the O vacancy (2+), −0.59 eV for Ba on O (4+), −0.40 eV for the Si₃O₉ vacancy (5+, spin 1/2), −0.10 eV for interstitial Ca (2+), 1.78 eV for Si on O (6+), 1.81 eV for Si on O (5+, spin 1/2), 1.82 eV for Si on O (4+), 1.60 eV for Ca on O (3+, spin 1/2), 1.78 eV for interstitial Si (3+, spin 1/2), 2.04 eV for interstitial Ba (2+), 3.31 eV for Ba on O (3+, spin 1/2), 6.18 eV for Si on O (3+, spin 1/2), 2.26 eV for the O vacancy (+, spin 1/2), 4.74 eV for Ca on O (2+), 6.46 eV for Ba on O (2+), 7.96 eV for Si on O (2+), 5.54 eV for interstitial Ca (+, spin 1/2), 7.51 eV for interstitial Ba (+, spin 1/2), 9.76 eV for Ca on O (+, spin 1/2), 11.42 eV for Ba on O (+, spin 1/2) and 11.50 eV for Si on O (+, spin 1/2). Around the Si₃O₉ vacancy (6+), its nearest Ba (at first 3.41 Å away) moves about 0.2 Å outwards, and its 4 nearest Ca (at first 3.43 to 4.15 Å away) move by 0.2 to 0.5 Å outwards, counted from where the ion's middle was.", "n-type limit: 1.02 eV, counted from the conduction-band bottom into the gap. With the Fermi level there, the Ba vacancy (2−) costs nothing. This is in the growth that favours n-type doping most, with chemical potentials, counted from the elements at 0 K, of −1.90 eV for Ba, −2.08 eV for Ca, 0.00 eV for Si and −4.78 eV for O, in equilibrium with elemental Si, solid Ca₂SiO₄ from the Materials Project and solid Ba₃CaSi₂O₈ from Alexandria. The limit depends on how stable solid Ba₃CaSi₂O₈ really is, for which only a predicted structure was used.", "In that growth, with the Fermi level at the conduction-band bottom, the formation energies, in the order in which the acceptors would pin it, are −2.05 eV for the Ba vacancy (2−), −1.45 eV for the Ca vacancy (2−), −1.68 eV for O on Ca (4−), −1.53 eV for O on Ba (4−), −0.55 eV for interstitial O (2−), −0.87 eV for the Si vacancy (4−), 0.32 eV for O on Si (6−), 0.26 eV for Si on O (2−), 0.95 eV for O on Ba (3−, spin 1/2), 2.38 eV for O on Si (5−, spin 1/2), 1.53 eV for the Si vacancy (3−, spin 1/2), 1.53 eV for O on Ca (3−, spin 1/2), 3.64 eV for O on Si (4−), 7.81 eV for Ca on O (5−, spin 1/2), 5.49 eV for Ca on O (3−, spin 1/2), 7.61 eV for Ca on O (4−, spin 1), 7.82 eV for Ba on O (4−, spin 1), 6.17 eV for O on Si (3−, spin 1/2), 4.13 eV for O on Ba (2−), 2.16 eV for Si on O (−, spin 1/2), 4.79 eV for O on Ca (2−), 5.05 eV for Ca on O (2−), 7.88 eV for Ba on O (3−, spin 1/2), 2.75 eV for interstitial O (−, spin 1/2), 2.97 eV for the Ba vacancy (−, spin 1/2), 8.35 eV for O on Si (2−), 8.61 eV for Ba on O (2−), 4.31 eV for the Ca vacancy (−, spin 1/2), 5.21 eV for Ca on O (−, spin 1/2), 8.49 eV for Ba on O (−, spin 1/2), 9.03 eV for O on Ba (−, spin 1/2) and 11.56 eV for O on Si (−, spin 1/2). Where a defect costs more at a greater charge, by these energies it never takes that charge with the Fermi level in the gap. For O on Ca (−), a lower form of O on Si (6−), a lower form of Ba on O (4−, spin 1) and a lower form of Ca on O (4−, spin 1) there is only a rough estimate from PBEsol, by which each would pin the Fermi level later. Around the Ba vacancy (2−), its 8 nearest O (at first 2.55 to 3.10 Å away) move by up to 0.3 Å outwards.", "HSE06 often falls short in a gap this wide. DD-RSH-CAM, a hybrid whose exact exchange follows the crystal's screening in r²SCAN, puts the band edges 8.7 eV apart, by our DFT code and without spin–orbit coupling. In oxides that is often 0.5 eV or more too wide. With its edges in place of HSE06's, the same defects would give an n-type limit of 1.65 eV. That can't be trusted across so large a difference, but the limits from HSE06 are probably too hopeful.", "The O vacancy (3+), O on Ba (2+), O on Ba (+), O on Ca (2+), O on Ca (+), O on Si (2+) and O on Si (+) are left out, since each doesn't hold that charge here, and takes electrons from the valence band or from distant atoms. Si on O (4−) and Si on O (3−) are left out, since each doesn't hold that charge here, and gives electrons to the conduction band or to distant atoms. Whether a defect holds a charge was tested only in PBEsol or r²SCAN, so a state that is left out might be held with the Fermi level between r²SCAN's band edge and HSE06's. One of the runs for each of O on Ba (2+), O on Ca (2+), O on Si (2+), Si on O (6+) and O on Ba (2−) gave no usable energy, so a cheaper form may have been missed. A hole or an electron in a wide orbital that is made of a band's own states is taken to move with that band's edge from r²SCAN to HSE06. The formation energies above include that change, which is 0.81 eV for the Ca vacancy (−, spin 1/2)."]}, "run_times": {"this_property": ["Our DFT code, r²SCAN single point (30 atoms, 24 k-points): 13 s on 4 vCPUs (AMD EPYC).", "Our DFT code, HSE06 single point with band energies (30 atoms, 18 k-points, bands at 3 k-points): 3.0 min on 16 vCPUs (AMD EPYC).", "Our DFT code, r²SCAN single point with band energies (30 atoms, 60 k-points, bands at 4 k-points): 13 s on 16 vCPUs (AMD EPYC).", "Our DFT code, r²SCAN DFPT Γ-point phonons, permittivity and Born charges with their ground state (30 atoms, 24 k-points, further k-points of its own for the field's response): 80 s on 16 vCPUs (AMD EPYC).", "pydefect, finite-size charge corrections, 212 runs: 2 to 4 s each on 4 vCPUs, summing to 7.8 min.", "Our DFT code, r²SCAN DFPT permittivity and Born charges with their ground state (30 atoms, 24 k-points, further k-points of its own for the field's response): 29 s on 16 vCPUs (AMD EPYC).", "Our DFT code, RPA@r²SCAN dielectric matrix at one q-point with its ground state (30 atoms, 2 k-points, 1,663 empty bands, 150 eV screening cutoff): 67 s on 16 vCPUs (AMD EPYC).", "Our DFT code, DD-RSH-CAM single point (30 atoms, 18 k-points): 1.8 min on 16 vCPUs (AMD EPYC).", "Our DFT code, DD-RSH-CAM's screened stand-in single point with band energies (30 atoms, 18 k-points, bands at 3 k-points): 3.8 min on 16 vCPUs (AMD EPYC).", "Its runs, timed or not, include those on the perfect crystal, and any on an element, but not those behind its hull of competing phases."]}}